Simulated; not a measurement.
{"formula": "Hf2MoIr", "space_group": "P4/mmm", "property": "electric field gradients and quadrupole couplings", "method": {"name": "r²SCAN", "program": "dft", "known_error": "These runs use's own PAW data, which differ from the ground state's."}, "notes": ["The gradients are for atoms at rest. Vzz is the tensor's principal value of largest size. A coupling is the size of eQVzz/h, for the isotope's tabulated quadrupole moment Q (Stone, IAEA, INDC(NDS)-0833, 2021).", "Spin–orbit coupling is left out, which can move the gradients at and beside Hf and Ir. In our tests it moved some heavy elements' by next to nothing, and Bi's in Bi₂Se₃ by over half."], "caution": "Some of these results are doubtful; see the notes after them.", "structure": {"cell": {"a": 4.636, "c": 3.263}, "sites": [["Hf", "2e", 0, 0.5, 0.5], ["Mo", "1a", 0, 0, 0], ["Ir", "1c", 0.5, 0.5, 0]], "relaxed_in": "r²SCAN", "starting_structure": "a calculated one from the Open Quantum Materials Database"}, "values": {"sites": {"Hf": {"Vzz_1e21_V_per_m2": -2.38, "asymmetry": 0.88, "isotope": "177Hf", "quadrupole_coupling_size_MHz": 194, "highest_NQR_line_MHz": 38.1}, "Mo": {"Vzz_1e21_V_per_m2": -6.4, "asymmetry": 0.0, "isotope": "95Mo", "quadrupole_coupling_size_MHz": 3.4, "highest_NQR_line_MHz": 1.02}, "Ir": {"Vzz_1e21_V_per_m2": 29.6, "asymmetry": 0.0, "Vzz_axis": "along c", "isotope": "191Ir", "quadrupole_coupling_size_MHz": 584, "highest_NQR_line_MHz": 292}}}, "ground_state": {"method": "r²SCAN", "program": "dft", "energy_above_hull_meV_per_atom": 25, "magnetic_order": "none"}, "notes_on_the_results": {"notes": ["By Löwdin's projections in the DFT code, Ir's d orbitals hold 7.92 electrons, and dxy + dx²−y² − (dxz + dyz)/2 − dz² is +0.02, with z along the axis of Vzz. These counts move charge from anions to cations, so they compare only between sites with like neighbours, and to about 0.03 electron. A positive imbalance makes Vzz more positive, but uneven p orbitals, which aren't counted, often outweigh it.", "The gradient at Ir is less sure than the known error says.", "At Hf and Mo, a coarser mesh of k-points may change the gradient by up to a quarter, or by 0.04 × 10²¹ V/m² where it is small.", "Where the asymmetry is near 1, Vzz's sign and axis say little.", "The remaining notes are on the crystal's structure and ground state.", "Another structure of this formula, one from the Materials Project in space group Fm-3m, lies 13 meV per atom below the crystal."]}, "run_times": {"this_property": ["r²SCAN single point with electric field gradients (4 atoms, 13,872 k-points): 2.9 min on 4 vCPUs (Intel Xeon).", "r²SCAN single point with electric field gradients on a coarser k-mesh as a check (4 atoms, 5,508 k-points): 50 s on 4 vCPUs (Intel Xeon).", "r²SCAN single point (4 atoms, 2,800 k-points): 23 s on 4 vCPUs (AMD EPYC).", "Together these used 17 vCPU-minutes."]}}